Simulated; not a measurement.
{"formula": "C11H12ClF3N2O2RuS", "space_group": "P-1", "property": "spin–orbit splittings at the band edges", "method": {"name": "r²SCAN with spin–orbit coupling", "program": "dft", "known_error": "In our tests on 11 semiconductors with no atom heavier than tellurium, r²SCAN's split-off energies were typically 5% under the measured ones (in Carrier and Wei, arXiv:cond-mat/0403409), while its gaps are usually too narrow, and its spin splittings have had only one test against measurement (Sakano et al., arXiv:1205.3005)."}, "notes": ["The bands, and so the gap, were made self-consistent with spin–orbit coupling, with no atom moved.", "The crystal has an inversion, which with time reversal keeps every level twofold, so no band's spins are split.", "Coordinates of k are in the reciprocal axes of the conventional cell.", "The remaining notes are on the crystal's structure and ground state.", "In a crystal of molecules, the gap in r²SCAN+rVV10 was typically 35 to 45% narrower than by G₀W₀ in our tests."], "values": {"r²SCAN_gap_without_the_coupling_eV": 2.84, "r²SCAN_gap_with_the_coupling_eV": 2.84, "valence_top_at": "Γ", "conduction_bottom_at": "zone-boundary point k = (0.5, 0.5, 0.5)", "valence_spin_splitting_meV": 0, "valence_spin_splitting_coefficient_α_eV_Å": 0, "conduction_spin_splitting_meV": 0, "conduction_spin_splitting_coefficient_α_eV_Å": 0}, "structure": {"cell": {"a": 6.869, "b": 8.079, "c": 13.763, "alpha": 76.89, "beta": 83.25, "gamma": 70.76}, "sites": [["N", "2i", 0.1562, 0.3554, 0.1987], ["N", "2i", 0.3511, 0.382, 0.3783], ["H", "2i", 0.0596, 0.3659, 0.0549], ["H", "2i", 0.043, 0.6953, 0.4639], ["H", "2i", 0.1959, 0.5625, 0.565], ["H", "2i", 0.1352, 0.1529, 0.1338], ["H", "2i", 0.1954, 0.7266, 0.7011], ["H", "2i", 0.215, 1.0123, 0.5919], ["H", "2i", 0.2843, 0.7215, 0.4727], ["H", "2i", 0.3496, 0.6175, 0.8668], ["H", "2i", 0.4009, 0.1886, 0.6502], ["H", "2i", 0.4121, 0.1573, 0.0075], ["H", "2i", 0.4162, 0.3667, 0.0225], ["H", "2i", 0.4435, 0.9145, 0.1844], ["Ru", "2i", 0.4152, 0.199, 0.2895], ["C", "2i", 0.1352, 0.7091, 0.1419], ["C", "2i", 0.1714, 0.2785, 0.1092], ["C", "2i", 0.2014, 0.6234, 0.4857], ["C", "2i", 0.2624, 0.8096, 0.7291], ["C", "2i", 0.2908, 0.4886, 0.4269], ["C", "2i", 0.2724, 0.9729, 0.6665], ["C", "2i", 0.3503, 0.7473, 0.8237], ["C", "2i", 0.3764, 0.072, 0.6999], ["C", "2i", 0.3913, 0.2417, 0.0621], ["C", "2i", 0.4607, 0.8463, 0.8552], ["C", "2i", 0.4669, 0.0126, 0.7945], ["O", "2i", 0.0505, 0.4229, 0.6994], ["O", "2i", 0.1687, 0.4076, 0.8657], ["S", "2i", 0.0016, 0.4551, 0.7995], ["Cl", "2i", 0.1789, 0.0761, 0.4006], ["F", "2i", -0.0143, 0.1219, 0.8616], ["F", "2i", 0.1978, 0.69, 0.0475], ["F", "2i", 0.3029, 0.6834, 0.1912]], "relaxed_in": "r²SCAN+rVV10", "starting_structure": "a measured one from the Crystallography Open Database"}, "ground_state": {"method": "r²SCAN+rVV10", "program": "dft", "energy_above_hull_meV_per_atom": 358, "magnetic_order": "none"}, "notes_on_the_results": {"notes": ["Without the coupling, neither edge is a threefold level that lies clear of the other bands, so no split-off energy is given."]}, "run_times": {"this_property": ["r²SCAN single point, 2 runs (66 atoms): 7 s (18 k-points) and 25 s (72 k-points) on 16 vCPUs (AMD EPYC).", "r²SCAN single point with band energies, 3 runs (66 atoms, 18 k-points): from 9 s (bands at 15 k-points) to 28 s (bands at 95 k-points) on 16 vCPUs (AMD EPYC), summing to 61 s.", "r²SCAN+SOC single point with band energies (66 atoms, 18 k-points, with a search for the band edges over many further k-points): 43 s on 16 vCPUs (AMD EPYC).", "Together these used 36 vCPU-minutes."]}}